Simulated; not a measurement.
{"formula": "Y2HgS4", "space_group": "Fd-3m", "property": "effective masses", "method": {"name": "r²SCAN+rVV10 without spin–orbit coupling or phonons, as the bare bands' conductivity masses, averaged over each edge's carriers at 300 K", "program": "The DFT code and BoltzTraP2 26.3.1"}, "notes": ["The distance to the next band is the least at one k-point, among the states within 0.1 eV of the edge.", "Spin–orbit coupling on its heavy atoms can change the masses markedly.", "Spin–orbit coupling splits a degenerate valence top, and in our tests on nine cubic crystals made the holes' density-of-states mass 1.8 times lighter.", "The remaining notes are on the crystal's structure and ground state.", "Without spin–orbit coupling, a narrow gap in r²SCAN+rVV10 of a compound of Sb, Te, Hg or Tl can be too wide as well as too narrow."], "caution": "Some of these results are doubtful; see the notes after them.", "structure": {"origin_choice": 2, "cell": {"a": 11.225}, "sites": [["Y", "16c", 0, 0, 0], ["Hg", "8b", 0.375, 0.375, 0.375], ["S", "32e", 0.2428, 0.2428, 0.2428]], "relaxed_in": "r²SCAN+rVV10", "starting_structure": "a calculated one, made by putting other elements into a structure from the Materials Project or the Crystallography Open Database and relaxing it with the learned potential PET-OMat"}, "values": {"electron_mass_mₑ": 0.16, "electron_density_of_states_mass_mₑ": 0.15, "effective_density_of_conduction_states_at_300_K_per_cm3": 1.5e+18, "conduction_bottom_at": "Γ", "distance_to_the_next_conduction_band_eV": 1.56, "hole_mass_mₑ": 0.96, "hole_density_of_states_mass_mₑ": 2.5, "effective_density_of_valence_states_at_300_K_per_cm3": 9.8e+19, "valence_top_at": "Γ", "distance_to_the_next_valence_band_eV": 0.0}, "ground_state": {"method": "r²SCAN+rVV10", "program": "dft", "energy_above_hull_meV_per_atom": 28, "magnetic_order": "none"}, "notes_on_the_results": {"notes": ["Three bands meet at the valence top, to within 5 meV.", "The gap of these bands, 0.69 eV, is well under HSE06's with spin–orbit coupling, 1.22, so a light band's mass is probably too light."], "on_the_method": {"known_error": "These bands' gap is far from HSE06's, which our tests don't cover, and a light band's mass can then be off by a factor of two or more."}}, "run_times": {"this_property": ["r²SCAN+rVV10 single point with band energies (14 atoms, 4×4×4 k-mesh, bands at 16 k-points): 12 s on 4 vCPUs (Intel Xeon).", "r²SCAN+rVV10 single point with band energies, 5 runs (14 atoms, 4×4×4 k-mesh): from 6 s (bands at 64 k-points) to 16 s (bands at 320 k-points) on 16 vCPUs, summing to 51 s.", "BoltzTraP2, band interpolation and Boltzmann transport (14 atoms, 4 bands, 200 irreducible k-points): 5 s on 4 vCPUs (AMD EPYC).", "Together these used 15 vCPU-minutes."]}}